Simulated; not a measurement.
{"subject": "A step of wet etching: the Si–Si bond of Si(GeH₃)(SiH₃)(OH)–SiH₃, attacked in water by HO₂⁻, as an oxidant, with 3 further water molecules", "context": "The cluster is a free molecule that stands for one site of SiGe, with no lattice to hold it. The etchant is met in the SC-1 clean. Clusters and etchants are crossed systematically, so this needn't be a workable etch, and one step's rate isn't a film's etch rate.", "cluster_smiles": "O[Si:1]([SiH3])([GeH3])[SiH3:2]", "etchant_smiles": "[O-:3][OH:4]", "numbered_atoms": "1 is the centre, 2 leaves it, and 3 or an atom like it attacks, and parts from 4. Protons on N, O, S and halogens are free to move, so the names are of the starting forms.", "total_charge": -1, "method": {"search": "A learned potential (OrbMol-v2), with a correction for the solvent that we fitted to DFT, searched at random for the complexes, intermediates and saddles, with protons passing directly or by way of the other molecules. It kept only paths on which the named etchant breaks the named bond, though a water may bind the centre too, and which leave the cluster's other bonds whole. So an attack by another of the molecules, on another bond or on a capping group may be faster. Most of that search ran on a quicker network that we taught to copy the potential, which then refined the lowest. All structures are closed shells, so no path by way of radicals, or of the solid's own electrons and holes, was searched.", "structures_and_vibrations": "B3LYP-D4 in PySCF, in a C-PCM continuum of water with SMD's radii (but at least 2 Å for metals), then converged the lowest candidates, followed each saddle downhill to both its ends by relaxations in short steps, and gave the vibrations, by differences of its forces. Its basis is def2-SVP on H to F, and def2-TZVP on heavier atoms without the main groups' f functions, with diffuse functions on N, chalcogens and halogens. Every structure, vibration and energy here is from DFT or beyond. ", "energies": "Final energies are single points by PySCF, in the def2-TZVPD basis with density fitting, in SMD's continuum of water at 25 °C, with SMD18's radii for Br and I and at least 2 Å for each metal. Elements past Kr have def2's scalar-relativistic core potentials, and there is no other relativity, no spin–orbit coupling and no counterpoise correction. The second continuum is C-PCM, with 1.2 times the van der Waals radii (1.32 Å for H, and at least 2.4 Å for metals) and no surface tensions. The values in a vacuum are on the same structures. There most ions with two or more negative charges don't bind their last electrons, which only the basis holds in. CCSD(T) is a composite estimate of its basis limit in a vacuum, with ωB97M-V's solvation energy added: Hartree–Fock in quadruple zeta, MP2's correlation extrapolated from triple and quadruple zeta (both by PySCF), and Psi4's DLPNO-CCSD(T) less its local MP2 in triple zeta, with its normal cut-offs, but for a tight one on pairs and looser ones on triples. The bases are jun-cc-pV(n+d)Z for H, B to F and Al to Cl, cc-pwCVnZ for the d block, and aug-cc-pwCVnZ less its highest diffuse shell for the heavier p block, with core potentials from Cu on. The d block's outer cores and the heavier p block's d shells are correlated, and other cores are frozen. On 14 small reactions of ours, the local approximation was 0.014 eV (0.6% of their mean size) from canonical CCSD(T) on average, and at most 0.04 eV (3%), and bound every complex a little too weakly.", "charges_and_bond_orders": "Charges, Wiberg's bond orders (both in intrinsic atomic orbitals) and frontier levels are ωB97M-V's in SMD. Atoms are numbered by their lines in that point's own structure, and angles are in degrees.", "free_energies": "A free energy adds to each method's energy the zero-point and thermal terms of a rigid rotor and harmonic oscillator, with Grimme's free-rotor entropy for soft modes, at 1 mol/L. Each state is the lowest arrangement that was found for it, with no symmetry number or entropy of conformers, so values are for one bond. Changes of conformer and of hydrogen bonds, the moves of protons away from an intermediate's centre or within the reactants' and products' complexes, and a metal's uptake of water are all taken to be fast.", "barriers_and_rates": "The barrier is the largest rise in free energy along the path, from the separate reactants, their complex, or any intermediate that is reached before that rise's top. B3LYP-D4, with estimated thermal terms, judges which minima off the path are so reached. But where such a minimum seemed deep enough to raise the barrier, and its way in lay within about 30 kJ/mol of that top, ωB97M-V at 25 °C settles it for all methods. Every method's barrier is along the path that is lowest by ωB97M-V, which needn't be its own lowest. Rates are Eyring's, with no tunnelling or recrossing. The continuum is that of pure water at 25 °C at every temperature, which is a rough stand-in for a hot or concentrated bath, and its own entropy is counted in the energy. Bringing molecules together costs a gas's entropy here, so a barrier from the separate reactants probably grows too fast with temperature, by roughly 15 kJ/mol in 100 K, and these rates give no reliable activation energy."}, "known_errors": "These calculations missed their check against measurements, in every method. On 31 measured rates of molecules in water, ωB97M-V's barriers are 13 kJ/mol (17%) off on average, which is over a hundredfold in rate. It orders 49 of 53 clearly different pairs of molecules' rates rightly, but its differences are about as far off as the measured ones are large. Against 19 etch rates of Si, Ge and their compounds, each taken as one site's barrier, it's 27 kJ/mol (30%) off, and orders only 16 of 21 clear pairs rightly, so it doesn't predict selectivities. Its 22 activation energies are 30 kJ/mol (51%) too low on average. No molecule tested an oxidation, fluoride's attack on Si, or any bond of Si or Ge but Si–O, and nothing tested HfO₂, ZrO₂, a low-k film or any III–V compound but AlN. For Si–Si and Si–H bonds, ωB97M-V's barriers are 4 kJ/mol (5%) off on average against five etch rates of silicon, in baths with no oxidant. In our oxidations by peroxides, ωB97M-V is on average 14 kJ/mol (about 12% of the barrier) above CCSD(T) at 100 highest saddles whose O–O is over 1.7 Å, by up to 49, but on average level with it at 292 shorter ones. So a barrier with a long O–O is probably too high, and its choice between two mechanisms with unlike O–O lengths is unreliable. The products' complex is the lowest oxidised form that was found, which may lie further steps beyond the last saddle. In our own tests, three new searches in place of the one, with an earlier and less thorough way of following them up, moved 102 barriers by 4 kJ/mol (6%) on average, 13 of them by over 10, and by at most 26. Converging and vibrating the structures again in a triple-zeta basis on every atom moved 21 smaller cases' barriers by 1.2 kJ/mol (1.4%) on average, and by at most 4. The forces leave out the grid's response. Adding it, on a finer grid, moved 34 structures' free energies by 0.3 kJ/mol on average (0.4% of a typical barrier), and by at most 3.", "separate_reactants": {"about": "The zero of every level is the cluster alone at 1 mol/L, and the etchant together with its waters at 1 mol/L, each in the continuum. The etchant's waters are arranged as in a further search, for forms with fewer hydrogen bonds, whose softer vibrations lower the free energy. ", "cluster": {"centre": "Si2", "centre's_charge": 0.56, "centre's_neighbours": [{"atoms": "Si2–Si4", "group": "SiH₃, which leaves", "length_ang": 2.345, "bond_order": 0.97, "charge": 0.39}, {"atoms": "Si2–O1", "group": "OH", "length_ang": 1.681, "bond_order": 0.74, "charge": -0.9, "hydrogen_bonds_accepted": 0, "angle_from_the_leaving_atom": 106}, {"atoms": "Si2–Si3", "group": "SiH₃", "length_ang": 2.354, "bond_order": 0.95, "charge": 0.36, "angle_from_the_leaving_atom": 110}, {"atoms": "Si2–Ge5", "group": "GeH₃", "length_ang": 2.4, "bond_order": 0.94, "charge": 0.2, "angle_from_the_leaving_atom": 110}], "highest_filled_eV": -9.168, "lowest_empty_eV": 0.744}, "etchant_with_its_waters": {"molecules": "HO₂⁻ + 3 H₂O", "highest_filled_eV": -8.871, "imaginary_modes_counted_as_real_per_cm": ["54i"]}}, "mechanism": "oxidation in several steps", "lowest_path_found": [{"point": "the reactants' complex", "molecules": "GeSi₃H₉O⁻ + H₂O₂ + 3 H₂O", "free_energy_at_25_C_kJ_per_mol": {"ωB97M-V": -2.3, "PBE0-D3(BJ)": -7.4, "r²SCAN-D4": -10.0, "LC-ωPBE-D3(BJ)": -0.3, "ωB97M-V in C-PCM": -6.3}, "energy_without_thermal_terms_by_ωB97M-V_kJ_per_mol": -74.0, "centre": "Si2", "centre's_charge": 0.6, "centre's_neighbours": [{"atoms": "Si2–Si5", "group": "SiH₃, which leaves", "length_ang": 2.358, "bond_order": 0.94, "charge": 0.33}, {"atoms": "Si2–O1", "group": "O", "length_ang": 1.624, "bond_order": 0.88, "charge": -1.0, "hydrogen_bonds_accepted": 3, "angle_from_the_leaving_atom": 113}, {"atoms": "Si2–Si3", "group": "SiH₃", "length_ang": 2.36, "bond_order": 0.93, "charge": 0.32, "angle_from_the_leaving_atom": 106}, {"atoms": "Si2–Ge4", "group": "GeH₃", "length_ang": 2.41, "bond_order": 0.91, "charge": 0.15, "angle_from_the_leaving_atom": 107}]}, {"point": "saddle 1", "what": "Between the two ends of its descents, Si2–O6 forms.", "unstable_mode_per_cm": "79i", "that_mode_mostly_changes": ["Si2–O6"], "free_energy_at_25_C_kJ_per_mol": {"ωB97M-V": 30.6, "PBE0-D3(BJ)": 36.5, "r²SCAN-D4": 28.3, "LC-ωPBE-D3(BJ)": 41.0, "ωB97M-V in C-PCM": 21.1}, "energy_without_thermal_terms_by_ωB97M-V_kJ_per_mol": -46.8, "centre": "Si2", "centre's_charge": 0.64, "centre's_neighbours": [{"atoms": "Si2–Si5", "group": "SiH₃, which leaves", "length_ang": 2.345, "bond_order": 0.94, "charge": 0.35}, {"atoms": "Si2–O1", "group": "OH", "length_ang": 1.68, "bond_order": 0.73, "charge": -0.91, "hydrogen_bonds_accepted": 0, "angle_from_the_leaving_atom": 117}, {"atoms": "Si2–Si3", "group": "SiH₃", "length_ang": 2.349, "bond_order": 0.94, "charge": 0.34, "angle_from_the_leaving_atom": 112}, {"atoms": "Si2–Ge4", "group": "GeH₃", "length_ang": 2.433, "bond_order": 0.87, "charge": 0.12, "angle_from_the_leaving_atom": 104}, {"atoms": "Si2–O6", "group": "O(O)", "length_ang": 2.375, "bond_order": 0.16, "charge": -0.54, "hydrogen_bonds_accepted": 2, "angle_from_the_leaving_atom": 78}]}, {"point": "intermediate 1", "what": "an adduct", "molecules": "GeSi₃H₁₁O₃⁻ + 3 H₂O", "free_energy_at_25_C_kJ_per_mol": {"ωB97M-V": 8.5, "PBE0-D3(BJ)": 13.0, "r²SCAN-D4": 3.5, "LC-ωPBE-D3(BJ)": 27.5, "ωB97M-V in C-PCM": -5.7}, "energy_without_thermal_terms_by_ωB97M-V_kJ_per_mol": -69.9, "centre": "Si2", "centre's_charge": 0.83, "centre's_neighbours": [{"atoms": "Si2–Si5", "group": "SiH₃, which leaves", "length_ang": 2.356, "bond_order": 0.91, "charge": 0.32}, {"atoms": "Si2–O1", "group": "OH", "length_ang": 1.707, "bond_order": 0.67, "charge": -0.87, "hydrogen_bonds_accepted": 1, "angle_from_the_leaving_atom": 123}, {"atoms": "Si2–Si3", "group": "SiH₃", "length_ang": 2.346, "bond_order": 0.92, "charge": 0.31, "angle_from_the_leaving_atom": 118}, {"atoms": "Si2–Ge4", "group": "GeH₃", "length_ang": 2.67, "bond_order": 0.6, "charge": -0.1, "angle_from_the_leaving_atom": 86}, {"atoms": "Si2–O7", "group": "O(O)", "length_ang": 1.807, "bond_order": 0.48, "charge": -0.55, "hydrogen_bonds_accepted": 1, "angle_from_the_leaving_atom": 89}]}, {"point": "saddle 2", "what": "Between the two ends of its descents, Si5–O6 forms, Si2–Si5 breaks, O6–O7 breaks and H11 moves from O1 to O7.", "unstable_mode_per_cm": "366i", "that_mode_mostly_changes": ["O6–O7", "Si5–O6"], "free_energy_at_25_C_kJ_per_mol": {"ωB97M-V": 27.8, "PBE0-D3(BJ)": 20.9, "r²SCAN-D4": -4.9, "LC-ωPBE-D3(BJ)": 53.9, "ωB97M-V in C-PCM": 16.7}, "energy_without_thermal_terms_by_ωB97M-V_kJ_per_mol": -48.1, "centre": "Si2", "centre's_charge": 0.84, "centre's_neighbours": [{"atoms": "Si2–Si5", "group": "SiH₃, which leaves", "length_ang": 2.497, "bond_order": 0.66, "charge": 0.26}, {"atoms": "Si2–O1", "group": "OH", "length_ang": 1.741, "bond_order": 0.57, "charge": -0.91, "hydrogen_bonds_accepted": 1, "angle_from_the_leaving_atom": 160}, {"atoms": "Si2–Si3", "group": "SiH₃", "length_ang": 2.353, "bond_order": 0.91, "charge": 0.29, "angle_from_the_leaving_atom": 94}, {"atoms": "Si2–Ge4", "group": "GeH₃", "length_ang": 2.433, "bond_order": 0.85, "charge": 0.1, "angle_from_the_leaving_atom": 91}, {"atoms": "Si2–O6", "group": "O(O)", "length_ang": 1.739, "bond_order": 0.62, "charge": -0.58, "hydrogen_bonds_accepted": 0, "angle_from_the_leaving_atom": 69}], "other_changing_bonds": [{"atoms": "Si5–O6", "length_ang": 2.478, "bond_order": 0.16}, {"atoms": "O6–O7", "length_ang": 1.601, "bond_order": 0.83}]}, {"point": "the products' complex", "molecules": "GeSi₃H₉O₂⁻ + 4 H₂O", "free_energy_at_25_C_kJ_per_mol": {"ωB97M-V": -521.7, "PBE0-D3(BJ)": -498.1, "r²SCAN-D4": -512.2, "LC-ωPBE-D3(BJ)": -507.7, "ωB97M-V in C-PCM": -527.7}, "energy_without_thermal_terms_by_ωB97M-V_kJ_per_mol": -592.5, "centre": "Si2", "centre's_charge": 1.11, "centre's_neighbours": [{"atoms": "Si2–Si5", "group": "SiH₃(O), which leaves", "length_ang": 3.105, "bond_order": 0, "charge": 1.03}, {"atoms": "Si2–O1", "group": "O", "length_ang": 1.605, "bond_order": 0.92, "charge": -1.02, "hydrogen_bonds_accepted": 3}, {"atoms": "Si2–Si3", "group": "SiH₃", "length_ang": 2.357, "bond_order": 0.91, "charge": 0.31}, {"atoms": "Si2–Ge4", "group": "GeH₃", "length_ang": 2.408, "bond_order": 0.88, "charge": 0.11}, {"atoms": "Si2–O6", "group": "O(Si)", "length_ang": 1.672, "bond_order": 0.68, "charge": -1.01, "hydrogen_bonds_accepted": 0}], "imaginary_modes_counted_as_real_per_cm": ["3i"]}], "barrier": {"at_25_C_kJ_per_mol": {"ωB97M-V": 32.9, "PBE0-D3(BJ)": 43.9, "r²SCAN-D4": 38.3, "LC-ωPBE-D3(BJ)": 54.2, "ωB97M-V in C-PCM": 27.4}, "range_over_the_methods_kJ_per_mol": 26.8, "that_range_as_percent_of_ωB97M-V's_barrier": 82, "by_ωB97M-V_it_runs": "from the reactants' complex to saddle 1", "its_parts_by_ωB97M-V_kJ_per_mol": {"energy_in_a_vacuum": 5.2, "the_continuum": 22.0, "zero_point_energy": 0.8, "thermal_enthalpy": -3.3, "minus_T_times_entropy": 8.2}, "the_same_rise_by_the_structures'_B3LYP-D4_kJ_per_mol": 48.4}, "rates": [{"celsius": 25, "barrier_by_ωB97M-V_kJ_per_mol": 32.9, "log10_of_the_rate_per_second_with_1_mol_per_L_of_etchant": {"ωB97M-V": 7.0, "PBE0-D3(BJ)": 5.1, "r²SCAN-D4": 6.1, "LC-ωPBE-D3(BJ)": 3.3, "ωB97M-V in C-PCM": 8.0}, "log10_of_the_dilute_rate_constant_from_the_separate_reactants_by_ωB97M-V_L_per_mol_s": 7.4}, {"celsius": 80, "barrier_by_ωB97M-V_kJ_per_mol": 42.4, "log10_of_the_rate_per_second_with_1_mol_per_L_of_etchant": {"ωB97M-V": 6.6, "PBE0-D3(BJ)": 5.7, "r²SCAN-D4": 6.9, "LC-ωPBE-D3(BJ)": 3.1, "ωB97M-V in C-PCM": 8.0}}], "net_reaction": {"about": "That bond's reaction with the neutral reagent, between separate molecules in the continuum with no explicit water, each at 1 mol/L but for water, which is pure. The path's own products may differ from these, as by taking up water. Against eight measured equilibria, ωB97M-V's net reactions are 28 kJ/mol (109%) too favourable for the four in which HF replaces a borate's OH, and 6 (47%) off on average for the rest.", "smiles": "OO + O[Si]([SiH3])([SiH3])[GeH3] >> O + O[Si]([SiH3])([GeH3])O[SiH3]", "free_energy_at_25_C_kJ_per_mol": {"ωB97M-V": -518.7, "PBE0-D3(BJ)": -490.8, "r²SCAN-D4": -505.3, "LC-ωPBE-D3(BJ)": -507.4, "CCSD(T)": -527.3, "ωB97M-V in C-PCM": -520.9}, "energy_without_thermal_terms_by_ωB97M-V_kJ_per_mol": -534.0}, "other_saddles_or_held_points": {"about": "These are the structures' own B3LYP-D4 energies, with no thermal terms, above the reactants' complex. None is on the paths above.", "list": [{"between": ["the reactants' complex", "an intermediate with the bond whole"], "is_a_saddle": true, "energy_kJ_per_mol": 43.1, "changing_bonds_ang": ["Si–O 2.58"]}, {"between": ["intermediate 1", "an intermediate with the bond whole"], "is_a_saddle": true, "energy_kJ_per_mol": 53.0, "changing_bonds_ang": ["Si–O 2.73", "Si–O 2.09"]}, {"between": ["the products' complex", "an intermediate with the bond whole"], "is_a_saddle": true, "energy_kJ_per_mol": 61.6, "changing_bonds_ang": ["Si–Si 2.44", "Si–O 2.51", "O–O 1.60", "O–H 1.92"]}]}, "starts_in_the_search": 8803, "series": ["Si(OH)–SiH₃, with SiH₃ or GeH₃ on the centre, in which what changes is the number of GeH₃ groups on the centre", "Si(SiH₃)(OH)R–SiH₃, in which what changes is the group R on the centre", "Si(GeH₃)(SiH₃)(OH)–SiH₃ with each etchant"], "structures_ang": {"the separate cluster": ["O -1.982 -0.165 -0.846", "Si -0.429 -0.033 -0.214", "Si 0.600 -2.144 -0.056", "Si 0.759 1.325 -1.713", "Ge -0.472 0.991 1.957", "H -2.630 -0.680 -0.341", "H -0.190 -3.050 0.821", "H 0.728 -2.783 -1.394", "H 1.961 -1.992 0.527", "H 0.803 0.715 -3.069", "H 0.138 2.673 -1.819", "H 2.151 1.479 -1.215", "H 0.954 1.070 2.539", "H -1.346 0.171 2.931", "H -1.046 2.422 1.889"], "the reactants' complex": ["O 0.461 0.506 0.826", "Si 0.711 0.032 -0.707", "Si 2.718 -1.187 -0.942", "Ge -1.029 -1.431 -1.511", "Si 0.842 1.830 -2.226", "O -2.243 2.143 0.346", "O -1.225 2.386 1.344", "O -1.012 -1.095 2.319", "O 2.547 0.545 2.477", "O -3.347 -0.137 1.316", "H -2.705 1.333 0.697", "H 3.926 -0.354 -0.679", "H 2.846 -1.732 -2.323", "H 2.765 -2.341 0.001", "H -0.719 -1.948 -2.938", "H -1.195 -2.680 -0.611", "H -2.414 -0.745 -1.576", "H -0.432 2.595 -2.324", "H 1.171 1.331 -3.592", "H 1.910 2.795 -1.835", "H -0.528 1.673 1.128", "H -0.406 -0.523 1.757", "H -0.837 -2.004 2.034", "H 1.761 0.528 1.860", "H 2.508 -0.302 2.945", "H -3.543 -0.658 0.522", "H -2.530 -0.559 1.694"], "saddle 1": ["O -0.312 -0.994 -2.217", "Si -0.374 -1.362 -0.579", "Si 1.544 -1.184 0.766", "Ge -0.528 -3.779 -0.815", "Si -2.331 -0.773 0.571", "O -0.181 1.001 -0.449", "O -0.799 1.638 -1.611", "O 2.029 3.531 1.389", "O 2.281 1.914 -0.902", "O -0.627 2.632 1.580", "H -0.434 -0.034 -2.374", "H 2.779 -1.276 -0.062", "H 1.631 0.059 1.577", "H 1.570 -2.333 1.717", "H -1.705 -4.242 -1.718", "H 0.736 -4.460 -1.412", "H -0.760 -4.479 0.552", "H -3.060 0.299 -0.167", "H -2.011 -0.254 1.929", "H -3.294 -1.898 0.755", "H -1.741 1.679 -1.369", "H 2.234 3.025 0.572", "H 1.096 3.276 1.572", "H 2.217 2.410 -1.732", "H 1.361 1.543 -0.751", "H -0.491 1.981 0.826", "H -0.832 2.081 2.350"], "intermediate 1": ["O 1.445 -0.182 0.091", "Si 0.048 0.507 0.789", "Si 0.083 2.767 1.418", "Ge 1.023 -0.061 3.208", "Si -1.822 -0.782 1.415", "O 0.021 1.659 -1.716", "O -0.698 0.732 -0.842", "O 1.873 -0.139 -2.598", "O 0.317 -2.144 -3.724", "O -1.859 -0.989 -2.575", "H 2.149 -0.430 0.705", "H -0.514 2.893 2.780", "H -0.651 3.721 0.535", "H 1.483 3.271 1.524", "H 1.758 -1.446 3.345", "H 2.114 0.914 3.785", "H 0.014 -0.126 4.408", "H -2.897 -0.985 0.399", "H -1.389 -2.140 1.853", "H -2.458 -0.127 2.592", "H -1.458 -0.383 -1.897", "H 1.852 -0.319 -1.630", "H 0.680 1.063 -2.161", "H 0.488 -3.008 -3.319", "H 1.383 -0.890 -3.009", "H -0.519 -1.820 -3.301", "H -2.466 -1.556 -2.076"], "saddle 2": ["O -0.382 1.654 0.257", "Si 0.325 0.510 -0.848", "Si 1.157 1.899 -2.556", "Ge 2.208 -0.025 0.596", "Si 0.673 -1.600 -2.138", "O -1.193 -0.259 -1.209", "O -2.527 0.492 -0.742", "O -0.308 1.179 2.909", "O -3.124 -1.400 1.145", "O -0.806 -1.487 2.582", "H -1.354 1.645 0.116", "H 0.127 2.130 -3.615", "H 1.592 3.253 -2.100", "H 2.331 1.284 -3.241", "H 2.028 -1.371 1.353", "H 2.555 1.019 1.695", "H 3.509 -0.210 -0.231", "H 2.143 -1.798 -2.376", "H 0.069 -1.670 -3.505", "H 0.243 -2.853 -1.443", "H -2.815 -0.158 -0.048", "H 0.602 1.332 3.209", "H -0.295 1.408 1.941", "H -3.818 -1.160 1.777", "H -2.292 -1.453 1.683", "H -0.071 -1.824 2.046", "H -0.579 -0.535 2.743"], "the products' complex": ["O -0.649 0.143 0.045", "Si 0.755 0.290 -0.717", "Si 0.925 2.315 -1.911", "Ge 2.571 0.046 0.847", "Si 0.550 -2.490 -2.084", "O 0.963 -0.913 -1.858", "O -2.870 -0.325 -1.352", "O -0.724 -1.608 2.035", "O -1.417 0.524 3.743", "O -1.606 2.167 1.464", "H -2.710 -1.162 -1.810", "H -0.195 2.468 -2.883", "H 0.880 3.481 -0.986", "H 2.201 2.405 -2.677", "H 2.565 1.156 1.926", "H 3.969 0.088 0.182", "H 2.485 -1.303 1.607", "H 1.245 -2.975 -3.299", "H -0.916 -2.626 -2.269", "H 0.964 -3.310 -0.917", "H -2.028 -0.158 -0.840", "H -0.693 -0.972 1.259", "H 0.199 -1.873 2.166", "H -1.160 -0.287 3.251", "H -1.533 1.185 3.024", "H -1.257 1.423 0.890", "H -2.516 2.311 1.165"]}, "run_times": ["search by a learned potential (OrbMol-v2) plus a model of solvation (27 atoms): 924 s on 32 vCPUs (AMD EPYC).", "convergence of saddles, with the descents to their ends, by B3LYP-D4 in C-PCM water, in PySCF, 5 runs (27 atoms): 757 to 1,368 s each on 8 vCPUs (AMD EPYC, Intel Xeon).", "relaxation of the lowest candidates by B3LYP-D4 in C-PCM water, in PySCF, 4 runs (16 to 27 atoms): 193 to 545 s each on 8 vCPUs (AMD EPYC, Intel Xeon).", "vibrations by B3LYP-D4 in C-PCM water, in PySCF, 5 runs (27 atoms): 573 to 835 s each on 32 vCPUs (AMD EPYC, Intel Xeon).", "search by a learned potential (OrbMol-v2) plus a model of solvation, 3 runs (12 to 16 atoms): 24 to 329 s each on 16 vCPUs (AMD EPYC).", "relaxation of the lowest candidates by B3LYP-D4 in C-PCM water, in PySCF, 4 runs (3 to 15 atoms): 17 to 139 s each on 4 vCPUs (AMD EPYC).", "vibrations by B3LYP-D4 in C-PCM water, in PySCF, 2 runs (15 to 16 atoms): 145 to 203 s each on 16 vCPUs (Intel Xeon).", "vibrations by B3LYP-D4 in C-PCM water, in PySCF, 3 runs (3 to 12 atoms): 7 to 170 s each on 4 vCPUs (AMD EPYC).", "search by a learned potential (OrbMol-v2) plus a model of solvation, 2 runs (3 to 4 atoms): 10 to 60 s each on 4 vCPUs (AMD EPYC).", "def2-TZVPD single points in PySCF, in four functionals in SMD water, and in ωB97M-V also in C-PCM and a vacuum, 10 runs (3 to 27 atoms): 18 to 1,254 s each on 4 vCPUs (AMD EPYC, Intel Xeon)."]}